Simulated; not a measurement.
{"formula": "Rb2PaI2Br4", "space_group": "I4/mmm", "property": "refractive index and optical absorption", "method": {"name": "r²SCAN+rVV10 by independent particles, moved to HSE06's gap, without excitons, local fields, phonons or spin–orbit coupling", "program": "dft", "known_error": "We have no test on magnets, and in our tests on 54 other crystals with direct gaps over 1.2 eV, it missed the refractive index measured below the gap by 3% on average."}, "notes": ["Spin–orbit coupling, which is left out, splits a partly filled f shell, and may change the gap and this spectrum markedly.", "The onsets share the error of HSE06's gap. We have no test on such magnets, and in our tests on four magnetic dioxides of actinides HSE06 missed the measured gap by 0.3 eV on average.", "The remaining notes are on the crystal's structure and ground state.", "Few compounds of Pa have been made, so a missing competing phase is likelier than usual.", "A partly filled 5f shell has several states in r²SCAN, and a calculation can end in one that is up to 0.1 eV per atom above the lowest, with another gap and another ranking of the magnetic orders.", "r²SCAN puts the filled 5f levels of protactinium too high and the empty ones too low, so the real gap may be much wider than r²SCAN's, as it was by 1.5 to 2 eV in our tests of three dioxides.", "With spin–orbit coupling a gap in r²SCAN+rVV10 is usually too narrow, so it needn't be nearer the real one than the gap without.", "r²SCAN+rVV10 can choose the wrong magnetic order, or give one to a crystal that really has none."], "caution": "Some of these results are doubtful; see the notes after them.", "values": {"refractive_index_at_long_wavelengths": 1.78, "electronic_permittivity": 3.16, "refractive_index_at_589_nm": 1.81, "refractive_index_at_589_nm_by_polarisation": {"across c": 1.8, "along c": 1.83}, "birefringence_at_long_wavelengths": 0.03, "birefringence_at_589_nm": 0.035, "abbe_number": 34, "onset_of_direct_absorption_at_1_per_μm_eV": 4.37, "onset_above_band_gap_eV": 1.05, "onset_of_direct_absorption_at_10_per_μm_eV": 5.73, "direct_absorption_at_589_nm_per_μm": 0, "efficiency_of_an_ideal_solar_cell_0.5_μm_thick_by_direct_absorption_percent": 0.0}, "structure": {"cell": {"a": 7.773, "c": 11.677}, "sites": [["Rb", "4d", 0, 0.5, 0.25], ["Pa", "2a", 0, 0, 0], ["I", "4e", 0, 0, 0.2605], ["Br", "8h", 0.2525, 0.2525, 0]], "relaxed_in": "r²SCAN+rVV10", "starting_structure": "a calculated one from the Alexandria database"}, "ground_state": {"method": "r²SCAN+rVV10", "program": "dft", "energy_above_hull_meV_per_atom": 15, "magnetic_order": "antiferromagnetic", "kind_of_order_is_decided_in_this_method": false}, "notes_on_the_results": {"notes": ["Every transition is moved up by 2.08 eV, which makes the least direct gap 3.32 eV, as in HSE06. That is also its band gap.", "The transition across r²SCAN+rVV10's least direct gap is forbidden or nearly so: its Kane energy 2|p|²/m is under 0.01 eV. The first transition at that point whose mean Kane energy is 1 eV or more lies 2.75 eV higher.", "Direct absorption that is under 1 per μm, but can still matter in a thick piece, begins at the least direct gap of 3.32 eV.", "Some polarisation reaches 1 per μm at 4.33 eV, and at 4.52 eV all of them do, a spread of 0.19 eV. By axis, it is first reached at 4.33 eV across c and 4.52 eV along c.", "Up to 10 eV, the mean ε₂, smoothed by 0.1 eV, has peaks of 0.24 at 4.5 eV, 3.2 at 7.6 eV and 4.8 at 9.4 eV.", "The shift exceeds the gap that it corrects, so the strength of the absorption near the edge is uncertain. Where that absorption is strong, the index is uncertain too, even at long wavelengths. In a magnet one shift for all transitions is crude, and those within an ion's own shell, which colour many such crystals, are missing. With Pa, spin–orbit coupling could lower the edge by anything from almost nothing to about 1.2 eV, and no value from this spectrum is corrected for that. If p, d or f levels of Pa and I form a band edge, spin–orbit coupling mixes them, which can brighten a weak or forbidden transition, though not one that parity forbids, and can shrink the spread between polarisations. r²SCAN+rVV10 misplaces the f levels of Pa, so the transitions from or to them are unreliable.", "The remaining notes are on the crystal's structure and ground state.", "The ground state's moments on protactinium are the spins alone, without the orbital moments that spin–orbit coupling brings. The real moments on protactinium, and their order, may be quite different, or they may vanish.", "The magnetic order is undecided, since the lowest states are too close to rank with confidence. The spins lie 7.8 Å or more apart and hardly couple, so they would be paramagnetic at all but the lowest temperatures.", "The gap depends on the order: in r²SCAN+rVV10 and on the same k-points, another state, with a net moment of 1.0 μB per formula unit, has a gap that is 0.08 eV narrower."]}, "run_times": {"this_property": ["HSE06 single point with band energies, 2 runs (18 atoms, 18 k-points, bands at 4 k-points, spin-polarised): 5.8 to 6.0 min each on 32 vCPUs (Intel Xeon).", "PBEsol+U single point, 2 runs (18 atoms, 4 k-points, spin-polarised): 20 to 26 s each on 4 vCPUs (Intel Xeon).", "PBEsol+U search for the lowest filling of the orbitals (18 atoms, 4 k-points, spin-polarised, light settings): 19 s on 4 vCPUs (Intel Xeon).", "r²SCAN+rVV10 single point with independent-particle optics, 2 runs (18 atoms, 64 k-points, spin-polarised): 50 s (1 k-point for the optics, 56 empty bands) and 7.5 min (142 empty bands, k·p interpolation between the k-points) on 16 vCPUs.", "Together these used 8.5 vCPU-hours."]}}